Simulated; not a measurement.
{"formula": "Bi2CoMnO6", "space_group": "C2/c", "property": "refractive index and optical absorption", "method": {"name": "r²SCAN+U by independent particles, moved to HSE06's gap, without excitons, local fields, phonons or spin–orbit coupling", "program": "dft", "known_error": "We have no test on magnets, and in our tests on 54 other crystals with direct gaps over 1.2 eV, it missed the refractive index measured below the gap by 3% on average."}, "notes": ["In a magnet one shift for all transitions is crude, and those within an ion's own shell, which colour many such crystals, are missing. If p, d or f levels of Bi form a band edge, spin–orbit coupling mixes them, which can brighten a weak or forbidden transition, though not one that parity forbids, and can shrink the spread between polarisations.", "Spin–orbit coupling, which is left out, narrows the band gap by an estimated 0.06 eV, and may move the onsets by as much.", "The onsets share the error of HSE06's gap. In our tests on 44 magnetic insulators of 3d metals, HSE06 missed the measured gap, mostly an edge of absorption, by 0.7 eV on average, and was usually too wide.", "Coordinates of k are in the reciprocal axes of the conventional cell.", "The remaining notes are on the crystal's structure and ground state.", "In our tests on oxides, the gap in r²SCAN with a U missed measured ones by 0.5 eV on average, and was about as often too wide as too narrow.", "r²SCAN+U can choose the wrong magnetic order, or give one to a crystal that really has none."], "values": {"refractive_index_at_long_wavelengths": 2.63, "electronic_permittivity": 6.94, "refractive_index_at_589_nm": 2.86, "refractive_index_at_589_nm_by_polarisation": {"along a": 2.81, "along b": 2.89, "perpendicular to the ab plane": 2.9}, "birefringence_at_long_wavelengths": 0.063, "birefringence_at_589_nm": 0.096, "abbe_number": null, "onset_of_direct_absorption_at_1_per_μm_eV": 2.57, "onset_above_band_gap_eV": 0.56, "onset_of_direct_absorption_at_10_per_μm_eV": 2.94, "direct_absorption_at_589_nm_per_μm": 0, "efficiency_of_an_ideal_solar_cell_0.5_μm_thick_by_direct_absorption_percent": 9.3}, "structure": {"cell": {"a": 9.548, "b": 5.445, "c": 9.645, "beta": 107.98}, "sites": [["Bi", "8f", 0.1328, 0.2183, 0.6251], ["Co", "4e", 0, 0.2428, 0.25], ["Mn", "4c", 0.25, 0.25, 0], ["O", "8f", 0.0921, 0.1922, 0.0808], ["O", "8f", 0.1522, 0.0412, 0.8413], ["O", "8f", 0.1617, 0.4628, 0.3879]], "relaxed_in": "r²SCAN+U (U = 2.3 eV on Co and 1.7 eV on Mn)", "starting_structure": "a calculated one from the Materials Project"}, "ground_state": {"method": "r²SCAN+U", "program": "dft", "energy_above_hull_meV_per_atom": 22, "magnetic_order": "ferromagnetic"}, "notes_on_the_results": {"notes": ["Every transition is moved up by 0.88 eV, which makes the least direct gap 2.30 eV, as in HSE06. The band gap in HSE06 is 2.01 eV, and without a phonon or the flip of a spin nothing is absorbed between the two.", "The transition across r²SCAN+U's least direct gap, at the zone-boundary point k = (1, 0, 0), is forbidden or nearly so: its Kane energy 2|p|²/m is under 0.01 eV. The first transition at that point whose mean Kane energy is 1 eV or more lies 0.80 eV higher.", "Some polarisation reaches 1 per μm at 2.52 eV, and at 2.60 eV all of them do, a spread of 0.08 eV. The first polarisation lies at 31° from c and the last along b, 90° apart.", "Up to 9 eV, the mean ε₂, smoothed, has peaks of 5.8 at 3.4 eV and 8.1 at 6.7 eV.", "The mean index rises by 0.2888 from 656 to 486 nm, for an Abbe number of 6.5, which doesn't count, since the crystal absorbs at or near those wavelengths.", "Sunlight (AM1.5G) offers 14.4 mA/cm² above the band gap of 2.01 eV, of which a film 500 nm thick on a mirror, with no reflection at its front, absorbs 6.0 by direct transitions. With only the radiative loss of a perfect absorber with that gap, a film's efficiency would be 9.3%.", "The remaining notes are on the crystal's structure and ground state.", "The crystal's relaxation began in space group C2 with 20 atoms in the primitive cell, and ended within 0.03 Å of the higher symmetry of space group C2/c."]}, "run_times": {"this_property": ["HSE06 single point (20 atoms, 32 k-points, spin-polarised): 47 s on 16 vCPUs (AMD EPYC).", "r²SCAN+U single point with independent-particle optics, 2 runs (20 atoms, 192 k-points, spin-polarised): 83 s (1 k-point for the optics, 46 empty bands) and 13 min (75 empty bands) on 16 vCPUs (AMD EPYC).", "Together these used 4.1 vCPU-hours."]}}